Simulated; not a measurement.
{"material": "amorphous Ta₀.₆Hf₀.₄O₂.₃ on 4H-SiC", "family": "amorphous insulators on GaN and silicon carbide", "design": {"channel": "4H-SiC", "host": "Ta", "guest": "Hf", "share": 0.4, "nitrogen": 0}, "what": "one periodic stack of amorphous Ta₀.₆Hf₀.₄O₂.₃ and 4H-SiC(0001), with two interfaces", "formula": "Hf12Ta18C120H24O81Si120", "method": "Quenched from the melt with the learned potential PET-MAD, and partly relaxed in r²SCAN with the channel's inner planes held. The barriers use this stack's line-up, HSE06 edges for the channel, and dielectric-dependent PBE0 edges for the vibrating glass. The channel is two mirrored halves, whose backs are capped with hydrogen and face each other across a gap.", "check_against_measurements": {"summary": "Barriers for holes were compared with 18 photoemission values from three groups, mostly of simple oxides on GaN. A change of insulator within one group's values was 0.63 eV off, against 1.03 eV for predicting no change, but among the metal oxides alone it was hardly better than predicting no change. Barriers for electrons failed the same check (1.6 eV off, no better than no change), and oxynitrides, the interface's own dipole and the other properties are unchecked.", "properties": {"barrier for holes": {"bar": "missed, with an error in a change of 0.63 eV, where 0.5 was allowed and predicting no change gives 1.03", "least_change_taken_as_resolved": "0.65 eV"}}, "failed": {"barrier for electrons": "an error in a change of 1.63 eV, against a bar of 0.50 and 1.60 for predicting no change"}}, "known_limit": "Against 12 measured cases on GaN and SiC, ten of this method's conduction edges were within about 0.8 eV, as often high as low. MgO's was about 3 eV too low, and that of an oxide of Al and Ti 1.5 eV too high. So a change in the barrier for electrons between insulators was no better than predicting none.", "caveats": ["By our own rule, a cell is partly crystallised if its cations' strongest Bragg peak is over half a perfect crystal's. Glassy ones have 0.15 to 0.4 of it, and some lie between.", "The hybrid's gaps of these glasses can miss those of real films by about 2 eV either way. Silica's is 9.9 eV against a measured 8.9 (Afanas'ev and Stesmans, 2000), and MgO's barriers on GaN are 2.3 eV for holes and 0.1 for electrons, against a measured 1.2 and 2.8 (Supardan and colleagues, 2019)."], "quench_ps": 13.8, "partly_crystallised": false, "strongest_bragg_peak_of_the_cations": 0.248, "barriers_ev": {"electrons": 0.614, "holes": 1.879}, "r2scan_gap_at_one_k_point_ev": 2.634, "largest_force_left_ev_angstrom": 0.065, "structure_from_learned_potential": {"lattice_angstrom": [[9.228, 5.328, 0.0], [-9.228, 5.328, 0.0], [0.0, 0.0, 45.045]], "sites_fractional": [["Si", 0.0012, 0.4992, 0.6068], ["Si", 0.1642, 0.8298, 0.6076], ["Si", 0.0016, 0.0016, 0.6086], ["Si", 0.1618, 0.3293, 0.608], ["Si", 0.3335, 0.669, 0.6082], ["Si", 0.3351, 0.1687, 0.6074], ["Si", 0.4983, 0.4997, 0.6074], ["Si", 0.6649, 0.832, 0.6082], ["Si", 0.5055, 0.0032, 0.6089], ["Si", 0.6664, 0.3346, 0.6087], ["Si", 0.8316, 0.6698, 0.6088], ["Si", 0.8342, 0.1708, 0.6103], ["C", 0.1673, 0.6661, 0.5933], ["C", 0.3349, 0.9997, 0.5956], ["C", 0.1672, 0.1661, 0.5938], ["C", 0.3308, 0.4995, 0.5952], ["C", 0.5003, 0.8347, 0.5944], ["C", 0.5006, 0.3347, 0.5942], ["C", 0.6651, 0.6666, 0.5938], ["C", 0.8333, 0.0017, 0.5962], ["C", 0.6687, 0.169, 0.5946], ["C", 0.8338, 0.5027, 0.5953], ["C", 0.9991, 0.8342, 0.5947], ["C", 0.9979, 0.3317, 0.5938], ["Si", 0.167, 0.6665, 0.552], ["Si", 0.3338, 0.9998, 0.5528], ["Si", 0.1666, 0.1664, 0.5523], ["Si", 0.3327, 0.5, 0.5527], ["Si", 0.5, 0.8337, 0.5525], ["Si", 0.5002, 0.3336, 0.5523], ["Si", 0.6664, 0.6667, 0.5523], ["Si", 0.8333, 0.0007, 0.5532], ["Si", 0.6673, 0.167, 0.5527], ["Si", 0.8332, 0.5005, 0.5528], ["Si", 0.9996, 0.8334, 0.5526], ["Si", 0.9991, 0.3325, 0.5523], ["C", 0.1667, 0.5, 0.5386], ["C", 0.3333, 0.8333, 0.5386], ["C", 0.1667, 1.0, 0.5386], ["C", 0.3333, 0.3333, 0.5386], ["C", 0.5, 0.6667, 0.5386], ["C", 0.5, 0.1667, 0.5386], ["C", 0.6667, 0.5, 0.5386], ["C", 0.8333, 0.8333, 0.5386], ["C", 0.6667, 1.0, 0.5386], ["C", 0.8333, 0.3333, 0.5386], ["C", 0.0, 0.6667, 0.5386], ["C", 0.0, 0.1667, 0.5386], ["Si", 0.1667, 0.5, 0.4966], ["Si", 0.3333, 0.8333, 0.4966], ["Si", 0.1667, 1.0, 0.4966], ["Si", 0.3333, 0.3333, 0.4966], ["Si", 0.5, 0.6667, 0.4966], ["Si", 0.5, 0.1667, 0.4966], ["Si", 0.6667, 0.5, 0.4966], ["Si", 0.8333, 0.8333, 0.4966], ["Si", 0.6667, 1.0, 0.4966], ["Si", 0.8333, 0.3333, 0.4966], ["Si", 0.0, 0.6667, 0.4966], ["Si", 0.0, 0.1667, 0.4966], ["C", 0.1667, 0.6667, 0.4826], ["C", 0.3333, 0.0, 0.4826], ["C", 0.1667, 0.1667, 0.4826], ["C", 0.3333, 0.5, 0.4826], ["C", 0.5, 0.8333, 0.4826], ["C", 0.5, 0.3333, 0.4826], ["C", 0.6667, 0.6667, 0.4826], ["C", 0.8333, 0.0, 0.4826], ["C", 0.6667, 0.1667, 0.4826], ["C", 0.8333, 0.5, 0.4826], ["C", 0.0, 0.8333, 0.4826], ["C", 0.0, 0.3333, 0.4826], ["Si", 0.1667, 0.6667, 0.4407], ["Si", 0.3333, 0.0, 0.4407], ["Si", 0.1667, 0.1667, 0.4407], ["Si", 0.3333, 0.5, 0.4407], ["Si", 0.5, 0.8333, 0.4407], ["Si", 0.5, 0.3333, 0.4407], ["Si", 0.6667, 0.6667, 0.4407], ["Si", 0.8333, 0.0, 0.4407], ["Si", 0.6667, 0.1667, 0.4407], ["Si", 0.8333, 0.5, 0.4407], ["Si", 0.0, 0.8333, 0.4407], ["Si", 0.0, 0.3333, 0.4407], ["C", 1.0, 0.5, 0.4268], ["C", 0.1667, 0.8333, 0.4268], ["C", 0.0, 0.0, 0.4268], ["C", 0.1667, 0.3333, 0.4268], ["C", 0.3333, 0.6667, 0.4268], ["C", 0.3333, 0.1667, 0.4268], ["C", 0.5, 0.5, 0.4268], ["C", 0.6667, 0.8333, 0.4268], ["C", 0.5, 1.0, 0.4268], ["C", 0.6667, 0.3333, 0.4268], ["C", 0.8333, 0.6667, 0.4268], ["C", 0.8333, 0.1667, 0.4268], ["Si", 1.0, 0.5, 0.3848], ["Si", 0.1667, 0.8333, 0.3848], ["Si", 0.0, 0.0, 0.3848], ["Si", 0.1667, 0.3333, 0.3848], ["Si", 0.3333, 0.6667, 0.3848], ["Si", 0.3333, 0.1667, 0.3848], ["Si", 0.5, 0.5, 0.3848], ["Si", 0.6667, 0.8333, 0.3848], ["Si", 0.5, 1.0, 0.3848], ["Si", 0.6667, 0.3333, 0.3848], ["Si", 0.8333, 0.6667, 0.3848], ["Si", 0.8333, 0.1667, 0.3848], ["C", 0.1667, 0.6667, 0.3708], ["C", 0.3333, 0.0, 0.3708], ["C", 0.1667, 0.1667, 0.3708], ["C", 0.3333, 0.5, 0.3708], ["C", 0.5, 0.8333, 0.3708], ["C", 0.5, 0.3333, 0.3708], ["C", 0.6667, 0.6667, 0.3708], ["C", 0.8333, 0.0, 0.3708], ["C", 0.6667, 0.1667, 0.3708], ["C", 0.8333, 0.5, 0.3708], ["C", 0.0, 0.8333, 0.3708], ["C", 0.0, 0.3333, 0.3708], ["H", 0.1667, 0.6667, 0.347], ["H", 0.3333, 0.0, 0.347], ["H", 0.1667, 0.1667, 0.347], ["H", 0.3333, 0.5, 0.347], ["H", 0.5, 0.8333, 0.347], ["H", 0.5, 0.3333, 0.347], ["H", 0.6667, 0.6667, 0.347], ["H", 0.8333, 0.0, 0.347], ["H", 0.6667, 0.1667, 0.347], ["H", 0.8333, 0.5, 0.347], ["H", 0.0, 0.8333, 0.347], ["H", 0.0, 0.3333, 0.347], ["Si", 0.0023, 0.5025, 0.9998], ["Si", 0.1674, 0.8338, 0.0008], ["Si", 0.0039, 0.0024, 0.999], ["Si", 0.1646, 0.332, 0.0001], ["Si", 0.3323, 0.6679, 0.0004], ["Si", 0.3336, 0.17, 0.0006], ["Si", 0.5001, 0.5022, 0.0017], ["Si", 0.6631, 0.8327, 0.9987], ["Si", 0.5039, 0.0022, 0.9995], ["Si", 0.6618, 0.335, 0.9996], ["Si", 0.8329, 0.6657, 0.9975], ["Si", 0.8348, 0.1679, 0.0003], ["C", 0.1676, 0.6685, 0.0147], ["C", 0.3355, 0.0024, 0.0133], ["C", 0.1667, 0.1672, 0.0146], ["C", 0.3316, 0.5007, 0.0139], ["C", 0.4993, 0.8339, 0.0141], ["C", 0.4979, 0.335, 0.0151], ["C", 0.6688, 0.6693, 0.0132], ["C", 0.8333, 0.9987, 0.0129], ["C", 0.6681, 0.1699, 0.0135], ["C", 0.8328, 0.5008, 0.0127], ["C", 0.9988, 0.833, 0.0128], ["C", 0.9997, 0.3346, 0.014], ["Si", 0.167, 0.667, 0.0561], ["Si", 0.334, 0.0004, 0.0557], ["Si", 0.1666, 0.1667, 0.056], ["Si", 0.3327, 0.4999, 0.0559], ["Si", 0.4999, 0.8335, 0.0558], ["Si", 0.4995, 0.3334, 0.0563], ["Si", 0.6678, 0.6676, 0.0555], ["Si", 0.8333, 0.9994, 0.0553], ["Si", 0.6671, 0.1674, 0.0556], ["Si", 0.8332, 0.5003, 0.0552], ["Si", 0.9991, 0.8329, 0.0553], ["Si", 0.9997, 0.3335, 0.0558], ["C", 0.1667, 0.5, 0.0698], ["C", 0.3333, 0.8333, 0.0698], ["C", 0.1667, 1.0, 0.0698], ["C", 0.3333, 0.3333, 0.0698], ["C", 0.5, 0.6667, 0.0698], ["C", 0.5, 0.1667, 0.0698], ["C", 0.6667, 0.5, 0.0698], ["C", 0.8333, 0.8333, 0.0698], ["C", 0.6667, 1.0, 0.0698], ["C", 0.8333, 0.3333, 0.0698], ["C", 0.0, 0.6667, 0.0698], ["C", 0.0, 0.1667, 0.0698], ["Si", 0.1667, 0.5, 0.1118], ["Si", 0.3333, 0.8333, 0.1118], ["Si", 0.1667, 1.0, 0.1118], ["Si", 0.3333, 0.3333, 0.1118], ["Si", 0.5, 0.6667, 0.1118], ["Si", 0.5, 0.1667, 0.1118], ["Si", 0.6667, 0.5, 0.1118], ["Si", 0.8333, 0.8333, 0.1118], ["Si", 0.6667, 1.0, 0.1118], ["Si", 0.8333, 0.3333, 0.1118], ["Si", 0.0, 0.6667, 0.1118], ["Si", 0.0, 0.1667, 0.1118], ["C", 0.1667, 0.6667, 0.1258], ["C", 0.3333, 0.0, 0.1258], ["C", 0.1667, 0.1667, 0.1258], ["C", 0.3333, 0.5, 0.1258], ["C", 0.5, 0.8333, 0.1258], ["C", 0.5, 0.3333, 0.1258], ["C", 0.6667, 0.6667, 0.1258], ["C", 0.8333, 0.0, 0.1258], ["C", 0.6667, 0.1667, 0.1258], ["C", 0.8333, 0.5, 0.1258], ["C", 0.0, 0.8333, 0.1258], ["C", 0.0, 0.3333, 0.1258], ["Si", 0.1667, 0.6667, 0.1677], ["Si", 0.3333, 0.0, 0.1677], ["Si", 0.1667, 0.1667, 0.1677], ["Si", 0.3333, 0.5, 0.1677], ["Si", 0.5, 0.8333, 0.1677], ["Si", 0.5, 0.3333, 0.1677], ["Si", 0.6667, 0.6667, 0.1677], ["Si", 0.8333, 0.0, 0.1677], ["Si", 0.6667, 0.1667, 0.1677], ["Si", 0.8333, 0.5, 0.1677], ["Si", 0.0, 0.8333, 0.1677], ["Si", 0.0, 0.3333, 0.1677], ["C", 1.0, 0.5, 0.1815], ["C", 0.1667, 0.8333, 0.1815], ["C", 0.0, 0.0, 0.1815], ["C", 0.1667, 0.3333, 0.1815], ["C", 0.3333, 0.6667, 0.1815], ["C", 0.3333, 0.1667, 0.1815], ["C", 0.5, 0.5, 0.1815], ["C", 0.6667, 0.8333, 0.1815], ["C", 0.5, 1.0, 0.1815], ["C", 0.6667, 0.3333, 0.1815], ["C", 0.8333, 0.6667, 0.1815], ["C", 0.8333, 0.1667, 0.1815], ["Si", 1.0, 0.5, 0.2236], ["Si", 0.1667, 0.8333, 0.2236], ["Si", 0.0, 0.0, 0.2236], ["Si", 0.1667, 0.3333, 0.2236], ["Si", 0.3333, 0.6667, 0.2236], ["Si", 0.3333, 0.1667, 0.2236], ["Si", 0.5, 0.5, 0.2236], ["Si", 0.6667, 0.8333, 0.2236], ["Si", 0.5, 1.0, 0.2236], ["Si", 0.6667, 0.3333, 0.2236], ["Si", 0.8333, 0.6667, 0.2236], ["Si", 0.8333, 0.1667, 0.2236], ["C", 0.1667, 0.6667, 0.2376], ["C", 0.3333, 0.0, 0.2376], ["C", 0.1667, 0.1667, 0.2376], ["C", 0.3333, 0.5, 0.2376], ["C", 0.5, 0.8333, 0.2376], ["C", 0.5, 0.3333, 0.2376], ["C", 0.6667, 0.6667, 0.2376], ["C", 0.8333, 0.0, 0.2376], ["C", 0.6667, 0.1667, 0.2376], ["C", 0.8333, 0.5, 0.2376], ["C", 0.0, 0.8333, 0.2376], ["C", 0.0, 0.3333, 0.2376], ["H", 0.1667, 0.6667, 0.2613], ["H", 0.3333, 0.0, 0.2613], ["H", 0.1667, 0.1667, 0.2613], ["H", 0.3333, 0.5, 0.2613], ["H", 0.5, 0.8333, 0.2613], ["H", 0.5, 0.3333, 0.2613], ["H", 0.6667, 0.6667, 0.2613], ["H", 0.8333, 0.0, 0.2613], ["H", 0.6667, 0.1667, 0.2613], ["H", 0.8333, 0.5, 0.2613], ["H", 0.0, 0.8333, 0.2613], ["H", 0.0, 0.3333, 0.2613], ["O", 0.141, 0.5039, 0.6955], ["O", 0.8358, 0.6865, 0.8727], ["O", 0.3181, 0.1534, 0.7987], ["Ta", 0.6557, 0.4144, 0.735], ["O", 0.5687, 0.2457, 0.7099], ["Ta", 0.1481, 0.6556, 0.6694], ["O", 0.768, 0.365, 0.8648], ["O", 0.317, 0.8108, 0.6907], ["O", 0.8387, 0.1564, 0.9638], ["O", 0.6407, 0.6437, 0.8355], ["O", 0.5702, 0.7181, 0.6952], ["O", 0.8529, 0.5169, 0.7425], ["Ta", 0.9533, 0.3887, 0.8782], ["O", 0.2813, 0.8769, 0.9145], ["O", 0.5308, 0.0108, 0.6454], ["O", 0.4141, 0.1759, 0.9122], ["Ta", 0.6725, 0.018, 0.9349], ["Ta", 0.571, 0.0777, 0.7482], ["O", 0.0447, 0.5362, 0.7812], ["O", 0.5386, 0.4777, 0.7536], ["O", 0.1705, 0.8341, 0.9643], ["O", 0.5657, 0.731, 0.7854], ["O", 0.0317, 0.3335, 0.9101], ["O", 0.0607, 0.8313, 0.7492], ["O", 0.1878, 0.9849, 0.6951], ["O", 0.038, 0.6717, 0.7007], ["O", 0.6651, 0.4424, 0.9113], ["O", 0.3201, 0.7096, 0.8114], ["Hf", 0.565, 0.2018, 0.8813], ["O", 0.1456, 0.1379, 0.9127], ["O", 0.503, 0.5055, 0.6444], ["O", 0.8887, 0.2071, 0.8592], ["O", 0.5202, 0.9791, 0.7867], ["O", 0.968, 0.5593, 0.907], ["Hf", 0.6778, 0.2087, 0.6762], ["O", 0.8143, 0.6793, 0.6451], ["O", 0.4163, 0.4518, 0.9153], ["O", 0.1501, 0.3168, 0.9642], ["O", 0.6409, 0.8265, 0.9623], ["O", 0.3355, 0.1755, 0.6441], ["Hf", 0.5097, 0.8483, 0.6753], ["O", 0.1504, 0.8039, 0.6433], ["O", 0.0158, 0.01, 0.6453], ["O", 0.2157, 0.6926, 0.7417], ["O", 0.5282, 0.0085, 0.9636], ["O", 0.0113, 0.8305, 0.9157], ["Ta", 0.2029, 0.8542, 0.7235], ["O", 0.5063, 0.3233, 0.8533], ["Ta", 0.497, 0.3535, 0.9358], ["O", 0.9114, 0.9458, 0.8629], ["Ta", 0.311, 0.2246, 0.8355], ["O", 0.9995, 0.9566, 0.8128], ["O", 0.632, 0.3374, 0.9644], ["O", 0.928, 0.1609, 0.7934], ["O", 0.3295, 0.6658, 0.9635], ["O", 0.8379, 0.1872, 0.6472], ["O", 0.5533, 0.8561, 0.909], ["Hf", 0.2041, 0.0032, 0.9322], ["O", 0.733, 0.0517, 0.751], ["O", 0.9205, 0.1161, 0.7059], ["O", 0.378, 0.422, 0.812], ["O", 0.8585, 0.3361, 0.6971], ["Hf", 0.3632, 0.8202, 0.8788], ["O", 0.0232, 0.5203, 0.9643], ["O", 0.487, 0.0194, 0.8613], ["O", 0.6725, 0.472, 0.8009], ["O", 0.639, 0.2603, 0.763], ["O", 0.4946, 0.7659, 0.8544], ["Ta", 0.5265, 0.8416, 0.8117], ["O", 0.1381, 0.2315, 0.8394], ["Hf", 0.4734, 0.65, 0.9319], ["O", 0.3599, 0.0013, 0.7448], ["O", 0.5882, 0.0182, 0.7035], ["Hf", 0.0169, 0.2943, 0.6804], ["Hf", 0.0413, 0.85, 0.8489], ["O", 0.225, 0.0475, 0.856], ["Ta", 0.1186, 0.6406, 0.8161], ["O", 0.1426, 0.3068, 0.6436], ["Hf", 0.7303, 0.5126, 0.8431], ["Ta", 0.0245, 0.1792, 0.9339], ["Ta", 0.6483, 0.6338, 0.67], ["Hf", 0.141, 0.9832, 0.7815], ["O", 0.8296, 0.6584, 0.9605], ["O", 0.6606, 0.3285, 0.6445], ["O", 0.9332, 0.6323, 0.8282], ["Ta", 0.5465, 0.5435, 0.7944], ["O", 0.1759, 0.7639, 0.8591], ["O", 0.0175, 0.5001, 0.6432], ["O", 0.1925, 0.2605, 0.6947], ["O", 0.6837, 0.1655, 0.9113], ["O", 0.0682, 0.0825, 0.7543], ["O", 0.8438, 0.0288, 0.9181], ["Hf", 0.7008, 0.797, 0.8686], ["Ta", 0.8375, 0.653, 0.9175], ["O", 0.6788, 0.7027, 0.9109], ["O", 0.6496, 0.8155, 0.6446], ["Ta", 0.9345, 0.0989, 0.8315], ["O", 0.6761, 0.5261, 0.6986], ["O", 0.3348, 0.1753, 0.9638], ["Ta", 0.0367, 0.5246, 0.7365], ["O", 0.0389, 0.3495, 0.7432], ["O", 0.0784, 0.4925, 0.8482], ["O", 0.2938, 0.6364, 0.9079], ["O", 0.7189, 0.9451, 0.8301], ["Hf", 0.1581, 0.6663, 0.9348], ["O", 0.0282, 0.018, 0.9628], ["Ta", 0.1797, 0.119, 0.6707], ["O", 0.3341, 0.6838, 0.6451], ["O", 0.5004, 0.5068, 0.9652], ["O", 0.1547, 0.8351, 0.8073], ["Ta", 0.9399, 0.1474, 0.7481]]}, "structure_after_r2scan": {"lattice_angstrom": [[9.228, 5.328, 0.0], [-9.228, 5.328, 0.0], [0.0, 0.0, 45.045]], "sites_fractional": [["Si", 0.0009, 0.4983, 0.6067], ["Si", 0.1639, 0.8287, 0.6079], ["Si", 0.0025, 0.0012, 0.6088], ["Si", 0.1615, 0.3288, 0.6083], ["Si", 0.3336, 0.6681, 0.6082], ["Si", 0.3351, 0.1685, 0.6077], ["Si", 0.4993, 0.4991, 0.6078], ["Si", 0.6658, 0.8321, 0.608], ["Si", 0.5051, 0.0029, 0.6087], ["Si", 0.6672, 0.3348, 0.608], ["Si", 0.8325, 0.6701, 0.6083], ["Si", 0.8339, 0.1699, 0.6099], ["C", 0.1675, 0.6656, 0.5934], ["C", 0.3343, 0.9991, 0.5958], ["C", 0.1675, 0.1661, 0.5939], ["C", 0.3315, 0.4989, 0.5956], ["C", 0.5005, 0.8343, 0.5945], ["C", 0.5005, 0.3343, 0.5941], ["C", 0.6652, 0.6662, 0.5938], ["C", 0.8341, 0.0013, 0.5961], ["C", 0.6683, 0.1682, 0.5943], ["C", 0.8346, 0.503, 0.595], ["C", 0.0, 0.8344, 0.5946], ["C", 0.9982, 0.3316, 0.5937], ["Si", 0.167, 0.6664, 0.5521], ["Si", 0.3336, 0.9997, 0.553], ["Si", 0.1666, 0.1663, 0.5524], ["Si", 0.3327, 0.4997, 0.5529], ["Si", 0.4999, 0.8335, 0.5525], ["Si", 0.5, 0.3335, 0.5523], ["Si", 0.6663, 0.6665, 0.5522], ["Si", 0.8336, 0.0006, 0.5532], ["Si", 0.6673, 0.1668, 0.5526], ["Si", 0.8335, 0.5007, 0.5527], ["Si", 0.9999, 0.8335, 0.5526], ["Si", 0.9992, 0.3325, 0.5523], ["C", 0.1667, 0.5, 0.5386], ["C", 0.3333, 0.8333, 0.5386], ["C", 0.1667, 1.0, 0.5386], ["C", 0.3333, 0.3333, 0.5386], ["C", 0.5, 0.6667, 0.5386], ["C", 0.5, 0.1667, 0.5386], ["C", 0.6667, 0.5, 0.5386], ["C", 0.8333, 0.8333, 0.5386], ["C", 0.6667, 1.0, 0.5386], ["C", 0.8333, 0.3333, 0.5386], ["C", 0.0, 0.6667, 0.5386], ["C", 0.0, 0.1667, 0.5386], ["Si", 0.1667, 0.5, 0.4966], ["Si", 0.3333, 0.8333, 0.4966], ["Si", 0.1667, 1.0, 0.4966], ["Si", 0.3333, 0.3333, 0.4966], ["Si", 0.5, 0.6667, 0.4966], ["Si", 0.5, 0.1667, 0.4966], ["Si", 0.6667, 0.5, 0.4966], ["Si", 0.8333, 0.8333, 0.4966], ["Si", 0.6667, 1.0, 0.4966], ["Si", 0.8333, 0.3333, 0.4966], ["Si", 0.0, 0.6667, 0.4966], ["Si", 0.0, 0.1667, 0.4966], ["C", 0.1667, 0.6667, 0.4826], ["C", 0.3333, 0.0, 0.4826], ["C", 0.1667, 0.1667, 0.4826], ["C", 0.3333, 0.5, 0.4826], ["C", 0.5, 0.8333, 0.4826], ["C", 0.5, 0.3333, 0.4826], ["C", 0.6667, 0.6667, 0.4826], ["C", 0.8333, 0.0, 0.4826], ["C", 0.6667, 0.1667, 0.4826], ["C", 0.8333, 0.5, 0.4826], ["C", 0.0, 0.8333, 0.4826], ["C", 0.0, 0.3333, 0.4826], ["Si", 0.1667, 0.6667, 0.4407], ["Si", 0.3333, 0.0, 0.4407], ["Si", 0.1667, 0.1667, 0.4407], ["Si", 0.3333, 0.5, 0.4407], ["Si", 0.5, 0.8333, 0.4407], ["Si", 0.5, 0.3333, 0.4407], ["Si", 0.6667, 0.6667, 0.4407], ["Si", 0.8333, 0.0, 0.4407], ["Si", 0.6667, 0.1667, 0.4407], ["Si", 0.8333, 0.5, 0.4407], ["Si", 0.0, 0.8333, 0.4407], ["Si", 0.0, 0.3333, 0.4407], ["C", 1.0, 0.5, 0.4268], ["C", 0.1667, 0.8333, 0.4268], ["C", 0.0, 0.0, 0.4268], ["C", 0.1667, 0.3333, 0.4268], ["C", 0.3333, 0.6667, 0.4268], ["C", 0.3333, 0.1667, 0.4268], ["C", 0.5, 0.5, 0.4268], ["C", 0.6667, 0.8333, 0.4268], ["C", 0.5, 1.0, 0.4268], ["C", 0.6667, 0.3333, 0.4268], ["C", 0.8333, 0.6667, 0.4268], ["C", 0.8333, 0.1667, 0.4268], ["Si", 1.0, 0.5, 0.3848], ["Si", 0.1667, 0.8333, 0.3848], ["Si", 0.0, 0.0, 0.3848], ["Si", 0.1667, 0.3333, 0.3848], ["Si", 0.3333, 0.6667, 0.3848], ["Si", 0.3333, 0.1667, 0.3848], ["Si", 0.5, 0.5, 0.3848], ["Si", 0.6667, 0.8333, 0.3848], ["Si", 0.5, 1.0, 0.3848], ["Si", 0.6667, 0.3333, 0.3848], ["Si", 0.8333, 0.6667, 0.3848], ["Si", 0.8333, 0.1667, 0.3848], ["C", 0.1667, 0.6667, 0.3708], ["C", 0.3333, 0.0, 0.3708], ["C", 0.1667, 0.1667, 0.3708], ["C", 0.3333, 0.5, 0.3708], ["C", 0.5, 0.8333, 0.3708], ["C", 0.5, 0.3333, 0.3708], ["C", 0.6667, 0.6667, 0.3708], ["C", 0.8333, 0.0, 0.3708], ["C", 0.6667, 0.1667, 0.3708], ["C", 0.8333, 0.5, 0.3708], ["C", 0.0, 0.8333, 0.3708], ["C", 0.0, 0.3333, 0.3708], ["H", 0.1667, 0.6667, 0.347], ["H", 0.3333, 0.0, 0.347], ["H", 0.1667, 0.1667, 0.347], ["H", 0.3333, 0.5, 0.347], ["H", 0.5, 0.8333, 0.347], ["H", 0.5, 0.3333, 0.347], ["H", 0.6667, 0.6667, 0.347], ["H", 0.8333, 0.0, 0.347], ["H", 0.6667, 0.1667, 0.347], ["H", 0.8333, 0.5, 0.347], ["H", 0.0, 0.8333, 0.347], ["H", 0.0, 0.3333, 0.347], ["Si", 0.0014, 0.5006, 0.0], ["Si", 0.1672, 0.8322, 0.0009], ["Si", 0.0029, 0.0001, 0.9996], ["Si", 0.1635, 0.3299, 0.0002], ["Si", 0.3319, 0.6661, 0.0006], ["Si", 0.3326, 0.1676, 0.0008], ["Si", 0.4993, 0.4998, 0.0018], ["Si", 0.6626, 0.8306, 0.9992], ["Si", 0.5035, 0.0007, 0.9999], ["Si", 0.6615, 0.3331, 0.9999], ["Si", 0.8323, 0.6637, 0.998], ["Si", 0.8341, 0.1659, 0.0005], ["C", 0.1671, 0.6669, 0.0146], ["C", 0.335, 0.0007, 0.0134], ["C", 0.1663, 0.1657, 0.0146], ["C", 0.3311, 0.4987, 0.0138], ["C", 0.4987, 0.8323, 0.0142], ["C", 0.4973, 0.3331, 0.0151], ["C", 0.6681, 0.6671, 0.0132], ["C", 0.8328, 0.997, 0.0131], ["C", 0.6679, 0.1685, 0.0136], ["C", 0.8323, 0.4989, 0.0129], ["C", 0.9985, 0.8311, 0.0129], ["C", 0.9991, 0.333, 0.014], ["Si", 0.1669, 0.6668, 0.0561], ["Si", 0.3339, 0.0001, 0.0557], ["Si", 0.1666, 0.1665, 0.056], ["Si", 0.3325, 0.4994, 0.0559], ["Si", 0.4997, 0.8331, 0.0559], ["Si", 0.4992, 0.3331, 0.0563], ["Si", 0.6676, 0.6672, 0.0556], ["Si", 0.8331, 0.999, 0.0554], ["Si", 0.6671, 0.1673, 0.0557], ["Si", 0.833, 0.4998, 0.0553], ["Si", 0.9991, 0.8325, 0.0554], ["Si", 0.9996, 0.3332, 0.0558], ["C", 0.1667, 0.5, 0.0698], ["C", 0.3333, 0.8333, 0.0698], ["C", 0.1667, 1.0, 0.0698], ["C", 0.3333, 0.3333, 0.0698], ["C", 0.5, 0.6667, 0.0698], ["C", 0.5, 0.1667, 0.0698], ["C", 0.6667, 0.5, 0.0698], ["C", 0.8333, 0.8333, 0.0698], ["C", 0.6667, 1.0, 0.0698], ["C", 0.8333, 0.3333, 0.0698], ["C", 0.0, 0.6667, 0.0698], ["C", 0.0, 0.1667, 0.0698], ["Si", 0.1667, 0.5, 0.1118], ["Si", 0.3333, 0.8333, 0.1118], ["Si", 0.1667, 1.0, 0.1118], ["Si", 0.3333, 0.3333, 0.1118], ["Si", 0.5, 0.6667, 0.1118], ["Si", 0.5, 0.1667, 0.1118], ["Si", 0.6667, 0.5, 0.1118], ["Si", 0.8333, 0.8333, 0.1118], ["Si", 0.6667, 1.0, 0.1118], ["Si", 0.8333, 0.3333, 0.1118], ["Si", 0.0, 0.6667, 0.1118], ["Si", 0.0, 0.1667, 0.1118], ["C", 0.1667, 0.6667, 0.1258], ["C", 0.3333, 0.0, 0.1258], ["C", 0.1667, 0.1667, 0.1258], ["C", 0.3333, 0.5, 0.1258], ["C", 0.5, 0.8333, 0.1258], ["C", 0.5, 0.3333, 0.1258], ["C", 0.6667, 0.6667, 0.1258], ["C", 0.8333, 0.0, 0.1258], ["C", 0.6667, 0.1667, 0.1258], ["C", 0.8333, 0.5, 0.1258], ["C", 0.0, 0.8333, 0.1258], ["C", 0.0, 0.3333, 0.1258], ["Si", 0.1667, 0.6667, 0.1677], ["Si", 0.3333, 0.0, 0.1677], ["Si", 0.1667, 0.1667, 0.1677], ["Si", 0.3333, 0.5, 0.1677], ["Si", 0.5, 0.8333, 0.1677], ["Si", 0.5, 0.3333, 0.1677], ["Si", 0.6667, 0.6667, 0.1677], ["Si", 0.8333, 0.0, 0.1677], ["Si", 0.6667, 0.1667, 0.1677], ["Si", 0.8333, 0.5, 0.1677], ["Si", 0.0, 0.8333, 0.1677], ["Si", 0.0, 0.3333, 0.1677], ["C", 1.0, 0.5, 0.1815], ["C", 0.1667, 0.8333, 0.1815], ["C", 0.0, 0.0, 0.1815], ["C", 0.1667, 0.3333, 0.1815], ["C", 0.3333, 0.6667, 0.1815], ["C", 0.3333, 0.1667, 0.1815], ["C", 0.5, 0.5, 0.1815], ["C", 0.6667, 0.8333, 0.1815], ["C", 0.5, 1.0, 0.1815], ["C", 0.6667, 0.3333, 0.1815], ["C", 0.8333, 0.6667, 0.1815], ["C", 0.8333, 0.1667, 0.1815], ["Si", 1.0, 0.5, 0.2236], ["Si", 0.1667, 0.8333, 0.2236], ["Si", 0.0, 0.0, 0.2236], ["Si", 0.1667, 0.3333, 0.2236], ["Si", 0.3333, 0.6667, 0.2236], ["Si", 0.3333, 0.1667, 0.2236], ["Si", 0.5, 0.5, 0.2236], ["Si", 0.6667, 0.8333, 0.2236], ["Si", 0.5, 1.0, 0.2236], ["Si", 0.6667, 0.3333, 0.2236], ["Si", 0.8333, 0.6667, 0.2236], ["Si", 0.8333, 0.1667, 0.2236], ["C", 0.1667, 0.6667, 0.2376], ["C", 0.3333, 0.0, 0.2376], ["C", 0.1667, 0.1667, 0.2376], ["C", 0.3333, 0.5, 0.2376], ["C", 0.5, 0.8333, 0.2376], ["C", 0.5, 0.3333, 0.2376], ["C", 0.6667, 0.6667, 0.2376], ["C", 0.8333, 0.0, 0.2376], ["C", 0.6667, 0.1667, 0.2376], ["C", 0.8333, 0.5, 0.2376], ["C", 0.0, 0.8333, 0.2376], ["C", 0.0, 0.3333, 0.2376], ["H", 0.1667, 0.6667, 0.2613], ["H", 0.3333, 0.0, 0.2613], ["H", 0.1667, 0.1667, 0.2613], ["H", 0.3333, 0.5, 0.2613], ["H", 0.5, 0.8333, 0.2613], ["H", 0.5, 0.3333, 0.2613], ["H", 0.6667, 0.6667, 0.2613], ["H", 0.8333, 0.0, 0.2613], ["H", 0.6667, 0.1667, 0.2613], ["H", 0.8333, 0.5, 0.2613], ["H", 0.0, 0.8333, 0.2613], ["H", 0.0, 0.3333, 0.2613], ["O", 0.1318, 0.496, 0.6958], ["O", 0.8332, 0.6759, 0.8729], ["O", 0.3184, 0.1377, 0.7994], ["Ta", 0.6592, 0.4082, 0.7306], ["O", 0.5551, 0.263, 0.7024], ["Ta", 0.1463, 0.6513, 0.6693], ["O", 0.7647, 0.3525, 0.8655], ["O", 0.3168, 0.8039, 0.6912], ["O", 0.8374, 0.1518, 0.964], ["O", 0.6418, 0.6302, 0.8343], ["O", 0.5697, 0.7191, 0.6951], ["O", 0.8554, 0.511, 0.7425], ["Ta", 0.9511, 0.3804, 0.8793], ["O", 0.2832, 0.8689, 0.9142], ["O", 0.5286, 0.0089, 0.6455], ["O", 0.416, 0.1678, 0.9125], ["Ta", 0.6702, 0.0099, 0.9359], ["Ta", 0.5761, 0.0475, 0.7497], ["O", 0.0489, 0.529, 0.7821], ["O", 0.5411, 0.4587, 0.7525], ["O", 0.172, 0.8316, 0.9643], ["O", 0.5599, 0.7128, 0.7854], ["O", 0.026, 0.3212, 0.9105], ["O", 0.063, 0.8255, 0.7496], ["O", 0.1941, 0.9865, 0.6962], ["O", 0.0409, 0.6726, 0.7006], ["O", 0.6661, 0.438, 0.912], ["O", 0.3211, 0.7041, 0.8146], ["Hf", 0.5632, 0.1881, 0.8815], ["O", 0.1467, 0.1312, 0.9133], ["O", 0.5073, 0.5054, 0.6449], ["O", 0.887, 0.1986, 0.8588], ["O", 0.5287, 0.9703, 0.7898], ["O", 0.965, 0.5492, 0.907], ["Hf", 0.6672, 0.2049, 0.6751], ["O", 0.818, 0.683, 0.6445], ["O", 0.4179, 0.4461, 0.9151], ["O", 0.1487, 0.3122, 0.9642], ["O", 0.6413, 0.8233, 0.9628], ["O", 0.3364, 0.1759, 0.6443], ["Hf", 0.5087, 0.846, 0.6751], ["O", 0.1492, 0.8012, 0.6437], ["O", 0.0172, 0.0083, 0.6456], ["O", 0.2153, 0.6857, 0.7418], ["O", 0.5272, 0.0059, 0.9639], ["O", 0.0138, 0.8212, 0.9157], ["Ta", 0.2051, 0.8501, 0.7235], ["O", 0.5042, 0.311, 0.8539], ["Ta", 0.4961, 0.3461, 0.9361], ["O", 0.9158, 0.939, 0.8638], ["Ta", 0.311, 0.2126, 0.8357], ["O", 0.9948, 0.9431, 0.8131], ["O", 0.6314, 0.3331, 0.9646], ["O", 0.9259, 0.1506, 0.7938], ["O", 0.3287, 0.6623, 0.9636], ["O", 0.8341, 0.1829, 0.6467], ["O", 0.5449, 0.848, 0.9108], ["Hf", 0.2072, 0.996, 0.9319], ["O", 0.7324, 0.0103, 0.7516], ["O", 0.9167, 0.1097, 0.7058], ["O", 0.379, 0.4064, 0.8107], ["O", 0.8466, 0.3266, 0.6966], ["Hf", 0.3614, 0.8054, 0.8789], ["O", 0.0214, 0.5172, 0.9644], ["O", 0.4873, 0.0052, 0.862], ["O", 0.6691, 0.45, 0.8014], ["O", 0.6536, 0.24, 0.7547], ["O", 0.499, 0.7517, 0.856], ["Ta", 0.5282, 0.8235, 0.8131], ["O", 0.1388, 0.2213, 0.8396], ["Hf", 0.4721, 0.6427, 0.9323], ["O", 0.3692, 0.9858, 0.7451], ["O", 0.5861, 0.016, 0.7043], ["Hf", 0.0079, 0.2869, 0.68], ["Hf", 0.0413, 0.8404, 0.8496], ["O", 0.2258, 0.0376, 0.8569], ["Ta", 0.1173, 0.6303, 0.8175], ["O", 0.1394, 0.3041, 0.6438], ["Hf", 0.7287, 0.4993, 0.8432], ["Ta", 0.0227, 0.1681, 0.9348], ["Ta", 0.6538, 0.6406, 0.6694], ["Hf", 0.1373, 0.9718, 0.7825], ["O", 0.8291, 0.6539, 0.9608], ["O", 0.6646, 0.3319, 0.6436], ["O", 0.9314, 0.6203, 0.8289], ["Ta", 0.5478, 0.5261, 0.7933], ["O", 0.172, 0.7532, 0.8603], ["O", 0.0155, 0.4968, 0.6432], ["O", 0.1862, 0.2548, 0.6948], ["O", 0.6837, 0.1575, 0.9115], ["O", 0.0722, 0.0773, 0.7545], ["O", 0.8414, 0.0194, 0.9188], ["Hf", 0.706, 0.7849, 0.8681], ["Ta", 0.8359, 0.6449, 0.9181], ["O", 0.68, 0.698, 0.9113], ["O", 0.6515, 0.8164, 0.6446], ["Ta", 0.9346, 0.091, 0.8321], ["O", 0.6967, 0.5486, 0.6991], ["O", 0.3339, 0.1711, 0.9638], ["Ta", 0.0365, 0.5174, 0.7374], ["O", 0.0278, 0.337, 0.7439], ["O", 0.0788, 0.4831, 0.8493], ["O", 0.2895, 0.6242, 0.9082], ["O", 0.7215, 0.9294, 0.8308], ["Hf", 0.1585, 0.6606, 0.9353], ["O", 0.0248, 0.0126, 0.9632], ["Ta", 0.1806, 0.1166, 0.6711], ["O", 0.3337, 0.6818, 0.6452], ["O", 0.4994, 0.5018, 0.9652], ["O", 0.1529, 0.8252, 0.8084], ["Ta", 0.9386, 0.1343, 0.7484]]}, "definitions": "The barrier for holes is the channel's valence edge less the insulator's, and that for electrons is the insulator's conduction edge less the channel's. By our own rule, the glass's valence edge passes over one filled level for every 20 anions, which in oxides usually puts it 0.2 to 0.7 eV under the highest, and with nitrogen can put it further. Its conduction edge passes over up to as many empty levels that are spread over fewer than ten atoms.", "run_times": ["r²SCAN and HSE06 on the channel's crystal (8 atoms): 8 s on 16 vCPUs (Intel Xeon).", "melt, quench and vibrations of the glass with PET-MAD, 6 runs (99 atoms): 2,014 to 2,420 s each on 4 vCPUs (AMD EPYC).", "r²SCAN relaxation of the glass in the DFT code, 6 runs (99 atoms): 110 to 450 s each on 16 vCPUs (AMD EPYC, Intel Xeon).", "levels of the glass in the DFT code, once with HSE06 and twice with dielectric-dependent PBE0, 6 runs (99 atoms): 310 to 580 s each on 16 vCPUs (AMD EPYC, Intel Xeon).", "melt and quench of the insulator on the channel with PET-MAD, 10 runs (279 atoms): 1,137 to 3,322 s each on 16 vCPUs (AMD EPYC, Intel Xeon).", "r²SCAN relaxation of the stack in the DFT code, 10 runs (375 atoms): 276 to 710 s each on 16 vCPUs (AMD EPYC, Intel Xeon)."]}